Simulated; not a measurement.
{"formula": "MoO3", "space_group": "Pnma", "property": "shifts of the vibrations at Γ with pressure", "method": {"name": "harmonic modes at Γ, from force constants by displacements in r²SCAN+rVV10, in cells with 2% less and more volume, with the shape and atoms relaxed", "program": "The DFT code, with our own scripts for the modes and their slopes", "known_error": "In our tests on 14 insulators without moments, half of 62 measured slopes, all under 10 cm⁻¹ per GPa, were met within 0.4, and nine in ten within 1.1."}, "notes": ["A Grüneisen parameter is −d ln ν/d ln V, and a slope is that times the frequency over the bulk modulus, both at zero pressure and 0 K.", "In our tests, two codes' Grüneisen parameters differed by up to 0.15 for lines above 170 cm⁻¹, and mostly by up to 0.4 for those from 90 to 150, and none under 90 was compared. For a line near 90 cm⁻¹ that pressure softens fast, they were −5.9 and −4.4.", "Polar modes are taken at their transverse frequencies.", "The remaining notes are on the crystal's structure and ground state.", "A real form can lie above another if it is made at high pressure or temperature. DFT can also misrank two forms, as r²SCAN puts rutile above anatase, and hcp Co above bcc.", "The gap in r²SCAN+rVV10 is typically 20 to 30% too narrow, by our tests."], "caution": "The crystal's structure or ground state is in some doubt; see the notes after the results.", "structure": {"cell": {"a": 13.766, "b": 3.677, "c": 3.907}, "sites": [["Mo", "4c", 0.105, 0.25, 0.0779], ["O", "4c", 0.0889, 0.25, 0.5205], ["O", "4c", 0.2256, 0.25, 0.0345], ["O", "4c", 0.4338, 0.25, 0.4999]], "relaxed_in": "r²SCAN+rVV10", "starting_structure": "a measured one from the Crystallography Open Database"}, "values": {"highest_mode_slope_cm-1_per_GPa": 1.6, "highest_mode_gruneisen_parameter": 0.06, "least_gruneisen_parameter_of_modes_from_50_cm-1": -0.61, "modes": [{"frequency_cm-1": 78, "symmetry": "Ag", "allowed_in": "Raman", "gruneisen_parameter": 0.8, "slope_cm-1_per_GPa": 1.5, "kinetic_energy_and_motion": "Mo 70%, O 30%"}, {"frequency_cm-1": 151, "symmetry": "Ag", "allowed_in": "Raman", "gruneisen_parameter": 2.0, "slope_cm-1_per_GPa": 7.5, "kinetic_energy_and_motion": "Mo 70%, O 30%"}, {"frequency_cm-1": 221, "symmetry": "Ag", "allowed_in": "Raman", "gruneisen_parameter": 0.14, "slope_cm-1_per_GPa": 0.7, "kinetic_energy_and_motion": "O 96%"}, {"frequency_cm-1": 254, "symmetry": "B2u", "allowed_in": "infrared", "gruneisen_parameter": -0.61, "slope_cm-1_per_GPa": -3.7, "kinetic_energy_and_motion": "O 71%, Mo 29%"}, {"frequency_cm-1": 334, "symmetry": "Ag", "allowed_in": "Raman", "gruneisen_parameter": -0.08, "slope_cm-1_per_GPa": -0.7, "kinetic_energy_and_motion": "O 85%"}, {"frequency_cm-1": 354, "symmetry": "Ag", "allowed_in": "Raman", "gruneisen_parameter": -0.04, "slope_cm-1_per_GPa": -0.3, "kinetic_energy_and_motion": "O 93%"}, {"frequency_cm-1": 466, "symmetry": "Ag", "allowed_in": "Raman", "gruneisen_parameter": 0.05, "slope_cm-1_per_GPa": 0.6, "kinetic_energy_and_motion": "O 91%"}, {"frequency_cm-1": 786, "symmetry": "Ag", "allowed_in": "Raman", "gruneisen_parameter": 0.0, "slope_cm-1_per_GPa": 0.0, "kinetic_energy_and_motion": "O 90%; stretches Mo–O"}, {"frequency_cm-1": 1047, "symmetry": "Ag", "allowed_in": "Raman", "gruneisen_parameter": -0.02, "slope_cm-1_per_GPa": -0.5, "kinetic_energy_and_motion": "O 85%; stretches Mo–O"}, {"frequency_cm-1": 1058, "symmetry": "B2g", "allowed_in": "Raman", "gruneisen_parameter": 0.06, "slope_cm-1_per_GPa": 1.6, "kinetic_energy_and_motion": "O 85%; stretches Mo–O"}], "other_modes_as_cm-1_and_gruneisen_parameter": [[51, 8.2], [55, 3.5], [60, 3.0], [98, 1.4], [108, 0.4], [126, 0.9], [145, 1.3], [193, 0.87], [205, 0.54], [229, 0.5], [234, 0.19], [251, 0.88], [260, 1.0], [272, 0.97], [273, -0.25], [289, 1.04], [294, 0.83], [335, -0.22], [338, 0.11], [345, 0.06], [361, 0.0], [366, 0.26], [374, 0.38], [427, -0.09]], "bulk_modulus_GPa": 41, "percent_change_of_axes_for_1_percent_of_volume": {"a": 0.89, "b": 0.0, "c": 0.12}}, "measured": ["The measured highest Raman-active phonon that isn't an LO mode is 996 cm⁻¹, by Raman spectroscopy, on flakes (Sakib et al., arXiv:2309.05574, 2023).", "A measured frequency includes anharmonicity, which a harmonic one leaves out, and a mode that the measurement doesn't see can lie higher."], "ground_state": {"method": "r²SCAN+rVV10", "program": "dft", "energy_above_hull_meV_per_atom": 24, "magnetic_order": "none"}, "notes_on_the_results": {"notes": ["11 more frequencies, from 468 to 1050 cm⁻¹, aren't listed.", "A separate calculation of its harmonic spectrum, by frozen waves, found no imaginary mode at its own wavevectors.", "The remaining notes are on the crystal's structure and ground state.", "The crystal lies 24 meV per atom above another structure of this formula, in space group P2_1/c."]}, "run_times": {"this_property": ["r²SCAN+rVV10 relaxation in a fixed cell, 6 runs (16 atoms, 196 k-points): from 12 s (1 step) to 49 s (6 steps) on 16 vCPUs (AMD EPYC), summing to 3.1 min.", "r²SCAN+rVV10 finite-difference Γ-point phonons with their ground state, 3 runs (16 atoms, 50 k-points): 2.0 to 2.6 min each on 16 vCPUs (AMD EPYC), summing to 6.9 min.", "Together these used 2.7 vCPU-hours."]}}